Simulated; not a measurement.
{"step": "CH* → C* + H*", "face": "TiSi(210)", "about": "Part of a network of reactions for the thermal atomic layer deposition of TiSi on itself. The slab was cut from the crystal at rev-vdW-DF2's lattice (a = 6.520, b = 3.632, c = 4.994 Å), and is 8.2 Å thick, with its lowest 56% of atoms held and Si outermost. In rev-vdW-DF2 it had the lowest surface energy of 38 endings of 9 low-index faces that aren't polar, each in its smallest cell, at chemical potentials midway between those of the film's equilibria with its two neighbouring solids. In rev-vdW-DF2's tests of this slab with Cl, CO and an adatom, a finer k-mesh than the energies' moved an energy of adsorption by up to 0.005 eV (0.3%), a wider cell (where the site was the same) by 0.006 eV (0.4%), and more held layers by 0.03 eV (1.6%), where the percentages are of those energies' mean size.", "method": "Plane-wave PAW DFT in our DFT code. rev-vdW-DF2 made the structures and vibrations, from starts that learned potentials proposed, and r²SCAN+rVV10, optB88-vdW and RPBE are single points on those structures. optB88-vdW is close kin to rev-vdW-DF2, so their agreement shows little, and RPBE has no dispersion, so it binds large fragments too weakly. A star marks what is adsorbed. Each fragment is alone in its cell on a clean face, where a film that grows is crowded and rough. Energies are electronic, with no zero-point energy unless they say so. The slab is Ti32Si32, with its lowest 36 atoms held, in a cell of 0.97 nm² by 22.5 Å, with a dipole correction. Its k-mesh is 2×2 shifted for structures and 3×3 shifted for energies, which are extrapolated from a Gaussian smearing of 0.2 eV. Each energy had a search for lower electronic states. rev-vdW-DF2's also tested for a magnet, and the other methods have spin only where it found one. Wavenumbers are with the slab held still, so by the reduced mass the stretch of a bond to one of its atoms is too low, by up to about half where that atom is much the lighter. Reactants and products are each at their lowest found, and apart, from runs that aren't among those timed here. Atoms count as bonded within 1.22 times the sum of their covalent radii plus 0.1 Å, and hollows of different stacking aren't told apart.", "search": "The learned potential PET-MAD began 18 scans and 40 guesses with the bonds half made, and refined the lowest, which it also tried at 24 other places. Another learned potential climbed from 32 copies of the lowest tops. DFT tried 4 of the lowest paths, and a lower one may exist. Moves between sites and conformers are taken to be faster than the step. One calculator jumped between all these structures, which is the likely cause of any warning on its trajectory's energy.", "known_errors": ["Against 15 barriers of small molecules on Ru, Rh, Ir and NiAl, derived from measurements (three are those of functionals that match molecular beams, one of them RPBE), the mean absolute error was 0.41 eV (46% of the mean size) in rev-vdW-DF2, 0.50 (55%) in r²SCAN+rVV10, 0.35 (39%) in optB88-vdW and 0.16 (18%) in RPBE. On average rev-vdW-DF2 put the 7 from the gas 0.56 eV (77%) too low, the 5 splittings on the surface 0.29 eV (31%) too low and the 3 recombinations 0.28 eV (22%) too high. In rev-vdW-DF2, 29 differences between them of over 0.2 eV (0.87 on average) were 58% off, and 86% had the right sign. So rev-vdW-DF2 missed our pass mark (0.2 eV and 25%, with differences under 50% off and 85% right in sign). RPBE met it. Trends between faces are barely tested. No measured case had a halogen, a precursor or a large ligand, or was on Mo or a silicide.", "A random 162 steps were searched again on PET-MAD alone, about three times as hard and from another seed. In rev-vdW-DF2 its top was over 0.1 eV lower (about 14% of a typical barrier) in 24, and that much higher in 11. Only 10 of the lower ones were converged saddles that lead to the products, and those were at most 0.5 eV lower.", "As a test of the program alone, VASP made r²SCAN+rVV10 single points on the same structures for 1099 steps of smaller fragments without spin. Its barriers differed from our DFT code's by a mean 0.004 eV (0.6% of their mean size), and by at most 0.03."], "outcome": "The top is a saddle that was converged on DFT's forces, with a negative curvature along its mode. DFT relaxations from its two sides gave the structures before and after it. Those could stop at 0.05 eV/Å, so either may be a shelf and no true minimum.", "top_above_the_reactants_eV": {"rev-vdW-DF2": 1.45, "r²SCAN+rVV10": 1.58, "optB88-vdW": 1.51, "RPBE": 1.52, "range": "0.13 eV, 9% of their mean size (0.13 eV without RPBE)"}, "reaction_energy_eV": {"rev-vdW-DF2": 0.73, "r²SCAN+rVV10": 0.9, "optB88-vdW": 0.7, "RPBE": 0.94, "range": "0.24 eV, 29% of their mean size (0.20 eV without RPBE)", "signs": "agree"}, "rates": {"about": "By transition-state theory, at kT/h over the highest in free energy of the top and the two sides, with no tunnelling, diffusion or count of equivalent paths. Where two fragments meet, a constant is per site, and is to be multiplied by both coverages. The adsorbate's atoms vibrate harmonically on a rigid slab, with imaginary modes and those under 50 cm⁻¹ raised to that, which understates the entropy of what is loosely bound.", "°C": [200, 300, 400], "forward": {"rev-vdW-DF2_zero_point_change_to_the_top_eV": -0.13, "rev-vdW-DF2_prefactor_over_the_top_at_300_°C_per_s": "7.4e+12", "log10_rate_constant_per_s": {"rev-vdW-DF2": [-1.3, 1.2, 3.0], "r²SCAN+rVV10": [-2.7, 0.0, 2.0], "optB88-vdW": [-1.9, 0.7, 2.6], "RPBE": [-2.1, 0.6, 2.4], "range": [1.4, 1.2, 1.0], "range_without_RPBE": [1.4, 1.2, 1.0]}}, "backward": {"rev-vdW-DF2_zero_point_change_to_the_top_eV": -0.06, "rev-vdW-DF2_prefactor_over_the_top_at_300_°C_per_s": "1.0e+13", "log10_rate_constant_per_s": {"rev-vdW-DF2": [5.9, 7.2, 8.1], "r²SCAN+rVV10": [6.3, 7.5, 8.4], "optB88-vdW": [5.0, 6.5, 7.5], "RPBE": [7.3, 8.4, 9.1], "range": [2.3, 1.9, 1.6], "range_without_RPBE": [1.3, 1.0, 0.9]}}}, "in_rev-vdW-DF2": {"apart": {"CH*": "C to 1 Si and 2 Ti", "C*": "C to 1 Si and 4 Ti", "H*": "H to 1 Si and 2 Ti"}, "along_the_path": {"before": {"eV_against_the_top_on_the_structures_mesh": -1.46, "parting_C1–H2_Å": 1.1, "bonded": "C to 1 Si and 2 Ti"}, "top": {"eV_against_the_top_on_the_structures_mesh": 0.0, "parting_C1–H2_Å": 1.68, "bonded": "C to 1 Si and 2 Ti; H to 1 Ti"}, "after": {"eV_against_the_top_on_the_structures_mesh": -0.42, "parting_C1–H2_Å": 2.43, "bonded": "C to 1 Si and 2 Ti; H to 2 Ti"}}, "at_the_top": {"bonds_to_the_slab_Å": {"C1–Si(s)": [1.94], "C1–Ti(s)": [1.98, 1.99], "H2–Ti(s)": [1.82]}, "bader_charge_e": -1.7, "bader_charges_e": {"C1": -1.49, "H2": -0.2}, "work_function_eV": {"clean": 4.59, "with_it": 4.75}, "d_band_centre_of_the_bonded_atoms_when_clean_eV": 1.05, "largest_move_of_a_slab_atom_Å": 0.15, "wavenumbers_cm-1": "1118i 378 482 528 597 1425", "structure_Å": "C1 0.00 0.00 0.56; H2 -1.02 1.32 0.67; Ti(s) 0.09 1.48 -0.76; Ti(s) -0.53 -1.67 -0.35; Si(s) 1.79 -0.59 0.10"}}, "notes_on_the_results": {"doubts": ["C* moves an atom of the slab by 1.02 Å, so it doesn't simply lie on the face as that was cut."]}, "run_times": ["a search for a fragment's poses with the learned potential PET-MAD (66 atoms): 104 s on 16 vCPUs (AMD EPYC).", "a search for a step's saddles with the learned potential PET-MAD (66 atoms): 664 s on 16 vCPUs (Intel Xeon).", "rev-vdW-DF2 search for a saddle and its ends in our DFT code, with the learned potential PET-MAD choosing the steps, 2 runs (66 atoms): 1,067 to 1,305 s each on 16 vCPUs (Intel Xeon).", "rev-vdW-DF2 relaxation of a slab in our DFT code (64 atoms): 52 s on 16 vCPUs (Intel Xeon).", "rev-vdW-DF2 single point on a slab in our DFT code, with a search for lower electronic states, 3 runs (64 to 66 atoms): 15 to 281 s each on 16 vCPUs (AMD EPYC, Intel Xeon).", "r²SCAN+rVV10 single point on a slab in our DFT code, with a search for lower electronic states, 2 runs (64 to 66 atoms): 129 to 273 s each on 16 vCPUs (Intel Xeon).", "optB88-vdW single point on a slab in our DFT code, with a search for lower electronic states, 2 runs (64 to 66 atoms): 28 to 37 s each on 16 vCPUs (AMD EPYC, Intel Xeon).", "RPBE single point on a slab in our DFT code, with a search for lower electronic states, 2 runs (64 to 66 atoms): 58 to 80 s each on 16 vCPUs (Intel Xeon).", "searches for saddles and their ends with a learned potential, and not DFT (66 atoms): 21 s on one shared H100.", "rev-vdW-DF2 force constants of an adsorbate by finite differences in our DFT code (66 atoms): 139 s on 16 vCPUs (Intel Xeon)."]}